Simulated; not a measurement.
{"series": "Ions by the loss of I from MoClₙI, in the gas", "what_changes": "the number of Cl ligands, n", "about": "These values are gathered from the members' own records, and the series may have further members that aren't given here. A pair of members is compared in the methods that have both. The methods disagree on it if two put it in opposite orders, each by more than any stated margin, and it's otherwise too close to tell if one is within that margin. Signs are counted likewise. A percentage is null where the mean size is within the margin. Agreement between methods doesn't show that they're right.", "quantities": [{"quantity": "the threshold at 0 K of dissociative attachment, with the electron on what is lost, in eV", "methods_and_checks": ["A threshold is the least energy that an electron has to bring for the parts at rest, with no barrier or resonance calculated, and a negative one means that the step gives out energy. Single points in PySCF, in a triple-zeta basis with diffuse functions (quadruple zeta for CCSD(T)), on ωB97X-D3(BJ) structures, with a shared spin–orbit shift and, unless the value is vertical, zero-point energy. A member may never have been made. Each ion has the lowest form that any start reached. Other isomers weren't searched for, and may lie lower. Thresholds of attachment aren't checked against measurements."], "members": [{"member": "e⁻ + MoI → Mo + I⁻", "ωB97M-V": -0.35, "PBE0-D3(BJ)": -0.37, "r²SCAN-D4": -0.46, "B2GP-PLYP-D3(BJ)": -0.18, "CCSD(T)": -0.41}, {"member": "e⁻ + MoClI → MoCl + I⁻", "ωB97M-V": -0.36, "PBE0-D3(BJ)": -0.31, "r²SCAN-D4": -0.32, "B2GP-PLYP-D3(BJ)": -0.16, "CCSD(T)": -0.31}, {"member": "e⁻ + MoCl2I → MoCl2 + I⁻", "ωB97M-V": -0.43, "PBE0-D3(BJ)": -0.3, "r²SCAN-D4": -0.28, "B2GP-PLYP-D3(BJ)": -0.14, "CCSD(T)": -0.33}, {"member": "e⁻ + MoCl3I → MoCl3 + I⁻", "ωB97M-V": -1.01, "PBE0-D3(BJ)": -0.77, "r²SCAN-D4": -0.63, "B2GP-PLYP-D3(BJ)": -0.55, "CCSD(T)": -0.86}, {"member": "e⁻ + MoCl4I → MoCl4 + I⁻", "ωB97M-V": -2.58, "PBE0-D3(BJ)": -2.28, "r²SCAN-D4": -2.16, "B2GP-PLYP-D3(BJ)": -1.93, "CCSD(T)": -2.3}], "agreement": {"margin": 0.05, "all methods": {"on_each_member's_sign": {"agree": 5, "disagree": 0}, "on_each_pair's_order": {"agree": 7, "disagree": 1, "too_close_to_tell": 2}}, "PBE0-D3(BJ) against ωB97M-V": {"on_each_member's_sign": {"agree": 5, "disagree": 0}, "on_each_pair's_order": {"agree": 7, "disagree": 1, "too_close_to_tell": 2}, "mean_difference": 0.14, "mean_absolute_difference_as_percent_of_the_mean_size": 15.6, "mean_absolute_difference_in_changes_between_members_as_percent_of_their_mean_size": 16.2}, "r²SCAN-D4 against ωB97M-V": {"on_each_member's_sign": {"agree": 5, "disagree": 0}, "on_each_pair's_order": {"agree": 7, "disagree": 1, "too_close_to_tell": 2}, "mean_difference": 0.176, "mean_absolute_difference_as_percent_of_the_mean_size": 23.3, "mean_absolute_difference_in_changes_between_members_as_percent_of_their_mean_size": 27.4}, "B2GP-PLYP-D3(BJ) against ωB97M-V": {"on_each_member's_sign": {"agree": 5, "disagree": 0}, "on_each_pair's_order": {"agree": 7, "disagree": 0, "too_close_to_tell": 3}, "mean_difference": 0.354, "mean_absolute_difference_as_percent_of_the_mean_size": 37.4, "mean_absolute_difference_in_changes_between_members_as_percent_of_their_mean_size": 23.9}, "CCSD(T) against ωB97M-V": {"on_each_member's_sign": {"agree": 5, "disagree": 0}, "on_each_pair's_order": {"agree": 7, "disagree": 1, "too_close_to_tell": 2}, "mean_difference": 0.104, "mean_absolute_difference_as_percent_of_the_mean_size": 13.5, "mean_absolute_difference_in_changes_between_members_as_percent_of_their_mean_size": 15.3}}}, {"quantity": "the threshold at 0 K of dissociative ionisation, in eV", "methods_and_checks": ["A threshold is the least energy that an electron has to bring for the parts at rest, with no barrier or resonance calculated, and a negative one means that the step gives out energy. Single points in PySCF, in a triple-zeta basis with diffuse functions (quadruple zeta for CCSD(T)), on ωB97X-D3(BJ) structures, with a shared spin–orbit shift and, unless the value is vertical, zero-point energy. A member may never have been made. Each ion has the lowest form that any start reached. Other isomers weren't searched for, and may lie lower. The check that follows covers only the members that are marked as within it. On 16 measured thresholds of dissociative ionisation (of halomethanes, three hydrides and three carbonyls), ωB97M-V is off by a mean of 0.25 eV (2.1%), which passes the limit of 3% that was set beforehand, as do its trends."], "members": [{"member": "e⁻ + MoI → Mo⁺ + I + 2 e⁻", "note": "The spin–orbit shift, which is only rough for a transition metal's ions, is 0.28 eV for this value.", "ωB97M-V": 9.49, "PBE0-D3(BJ)": 9.79, "r²SCAN-D4": 10.02, "B2GP-PLYP-D3(BJ)": 9.71, "CCSD(T)": 9.61}, {"member": "e⁻ + MoClI → MoCl⁺ + I + 2 e⁻", "note": "The spin–orbit shift, which is only rough for a transition metal's ions, is 0.32 eV for this value.", "ωB97M-V": 10.56, "PBE0-D3(BJ)": 10.8, "r²SCAN-D4": 10.99, "B2GP-PLYP-D3(BJ)": 10.79, "CCSD(T)": 10.77}, {"member": "e⁻ + MoCl2I → MoCl2⁺ + I + 2 e⁻", "ωB97M-V": 11.19, "PBE0-D3(BJ)": 11.3, "r²SCAN-D4": 11.25, "B2GP-PLYP-D3(BJ)": 11.33, "CCSD(T)": 11.23}, {"member": "e⁻ + MoCl3I → MoCl3⁺ + I + 2 e⁻", "ωB97M-V": 11.02, "PBE0-D3(BJ)": 11.17, "r²SCAN-D4": 11.15, "B2GP-PLYP-D3(BJ)": 11.22, "CCSD(T)": 11.06}, {"member": "e⁻ + MoCl4I → MoCl4⁺ + I + 2 e⁻", "ωB97M-V": 9.32, "PBE0-D3(BJ)": 9.49, "r²SCAN-D4": 9.45, "B2GP-PLYP-D3(BJ)": 9.59, "CCSD(T)": 9.44}], "agreement": {"margin": 0.05, "all methods": {"on_each_member's_sign": {"agree": 5, "disagree": 0}, "on_each_pair's_order": {"agree": 10, "disagree": 0}}, "PBE0-D3(BJ) against ωB97M-V": {"on_each_member's_sign": {"agree": 5, "disagree": 0}, "on_each_pair's_order": {"agree": 10, "disagree": 0}, "mean_difference": 0.194, "mean_absolute_difference_as_percent_of_the_mean_size": 1.9, "mean_absolute_difference_in_changes_between_members_as_percent_of_their_mean_size": 8.9}, "r²SCAN-D4 against ωB97M-V": {"on_each_member's_sign": {"agree": 5, "disagree": 0}, "on_each_pair's_order": {"agree": 10, "disagree": 0}, "mean_difference": 0.256, "mean_absolute_difference_as_percent_of_the_mean_size": 2.5, "mean_absolute_difference_in_changes_between_members_as_percent_of_their_mean_size": 23.5}, "B2GP-PLYP-D3(BJ) against ωB97M-V": {"on_each_member's_sign": {"agree": 5, "disagree": 0}, "on_each_pair's_order": {"agree": 10, "disagree": 0}, "mean_difference": 0.212, "mean_absolute_difference_as_percent_of_the_mean_size": 2.1, "mean_absolute_difference_in_changes_between_members_as_percent_of_their_mean_size": 5.5}, "CCSD(T) against ωB97M-V": {"on_each_member's_sign": {"agree": 5, "disagree": 0}, "on_each_pair's_order": {"agree": 10, "disagree": 0}, "mean_difference": 0.106, "mean_absolute_difference_as_percent_of_the_mean_size": 1.0, "mean_absolute_difference_in_changes_between_members_as_percent_of_their_mean_size": 8.0}}}, {"quantity": "the threshold at 0 K of dissociative attachment, with the electron on what remains, in eV", "methods_and_checks": ["A threshold is the least energy that an electron has to bring for the parts at rest, with no barrier or resonance calculated, and a negative one means that the step gives out energy. Single points in PySCF, in a triple-zeta basis with diffuse functions (quadruple zeta for CCSD(T)), on ωB97X-D3(BJ) structures, with a shared spin–orbit shift and, unless the value is vertical, zero-point energy. A member may never have been made. Each ion has the lowest form that any start reached. Other isomers weren't searched for, and may lie lower. Thresholds of attachment aren't checked against measurements."], "members": [{"member": "e⁻ + MoI → Mo⁻ + I", "note": "The spin–orbit shift, which is only rough for a transition metal's ions, is 0.28 eV for this value.", "ωB97M-V": 1.96, "PBE0-D3(BJ)": 2.25, "r²SCAN-D4": 2.22, "B2GP-PLYP-D3(BJ)": 2.17, "CCSD(T)": 1.83}, {"member": "e⁻ + MoClI → MoCl⁻ + I", "note": "The quintet of MoCl⁻ lies too close to its septet to be sure of its spin.", "ωB97M-V": 1.44, "PBE0-D3(BJ)": 1.52, "r²SCAN-D4": 1.5, "B2GP-PLYP-D3(BJ)": 1.68, "CCSD(T)": 1.4}, {"member": "e⁻ + MoCl2I → MoCl2⁻ + I", "ωB97M-V": 0.14, "PBE0-D3(BJ)": 0.29, "r²SCAN-D4": 0.39, "B2GP-PLYP-D3(BJ)": 0.41, "CCSD(T)": 0.16}, {"member": "e⁻ + MoCl3I → MoCl3⁻ + I", "note": "CCSD(T) is unsure, since its triples move it by 0.64 eV for this value.", "ωB97M-V": -0.61, "PBE0-D3(BJ)": -0.2, "r²SCAN-D4": 0.07, "B2GP-PLYP-D3(BJ)": -0.03, "CCSD(T)": -0.41}, {"member": "e⁻ + MoCl4I → MoCl4⁻ + I", "note": "ωB97M-V is 0.39 eV from CCSD(T) for this value, so the main value is unsure. CCSD(T) is unsure, since its triples move it by 0.91 eV for this value.", "ωB97M-V": -2.58, "PBE0-D3(BJ)": -2.0, "r²SCAN-D4": -1.66, "B2GP-PLYP-D3(BJ)": -1.68, "CCSD(T)": -2.19}], "agreement": {"margin": 0.05, "all methods": {"on_each_member's_sign": {"agree": 4, "disagree": 1}, "on_each_pair's_order": {"agree": 10, "disagree": 0}}, "PBE0-D3(BJ) against ωB97M-V": {"on_each_member's_sign": {"agree": 5, "disagree": 0}, "on_each_pair's_order": {"agree": 10, "disagree": 0}, "mean_difference": 0.302, "mean_absolute_difference_as_percent_of_the_mean_size": 22.4, "mean_absolute_difference_in_changes_between_members_as_percent_of_their_mean_size": 11.3}, "r²SCAN-D4 against ωB97M-V": {"on_each_member's_sign": {"agree": 4, "disagree": 1}, "on_each_pair's_order": {"agree": 10, "disagree": 0}, "mean_difference": 0.434, "mean_absolute_difference_as_percent_of_the_mean_size": 32.2, "mean_absolute_difference_in_changes_between_members_as_percent_of_their_mean_size": 19.3}, "B2GP-PLYP-D3(BJ) against ωB97M-V": {"on_each_member's_sign": {"agree": 4, "disagree": 0, "too_close_to_tell": 1}, "on_each_pair's_order": {"agree": 10, "disagree": 0}, "mean_difference": 0.44, "mean_absolute_difference_as_percent_of_the_mean_size": 32.7, "mean_absolute_difference_in_changes_between_members_as_percent_of_their_mean_size": 15.5}, "CCSD(T) against ωB97M-V": {"on_each_member's_sign": {"agree": 5, "disagree": 0}, "on_each_pair's_order": {"agree": 10, "disagree": 0}, "mean_difference": 0.088, "mean_absolute_difference_as_percent_of_the_mean_size": 11.6, "mean_absolute_difference_in_changes_between_members_as_percent_of_their_mean_size": 11.5}}}]}